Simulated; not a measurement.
{"formula": "K3Ac2NpS6", "space_group": "C2/m", "property": "effective masses", "method": {"name": "r²SCAN+rVV10 without spin–orbit coupling or phonons, as the bare bands' conductivity masses, averaged over each edge's carriers at 300 K", "program": "The DFT code and BoltzTraP2 26.3.1"}, "notes": ["A carrier's mass is the harmonic mean over directions.", "The distance to the next band is the least at one k-point, among the states within 0.1 eV of the edge.", "The masses are averaged over magnetic domains.", "The moments are held in their order, which a real crystal may have lost at 300 K. Another order, even of nearly the same energy, can halve or double a heavy mass.", "Values are capped at 50 mₑ. A heavier mass is only rough, and the interpolation's noise can make it far too light.", "In reality an actinide's 5f bands are much changed by spin–orbit coupling and by correlation, which are left out, so the figures for any edge that is made of them are only a rough guide.", "The remaining notes are on the crystal's structure and ground state.", "A partly filled 5f shell has several states in r²SCAN, and a calculation can end in one that is up to 0.1 eV per atom above the lowest, with another gap and another ranking of the magnetic orders.", "The ground state's moments on neptunium are the spins alone, without the orbital moments that spin–orbit coupling brings. The real moments on neptunium, and their order, may be quite different, or they may vanish.", "r²SCAN puts the filled 5f levels of neptunium too high and the empty ones too low, so the real gap may be much wider than r²SCAN's.", "With spin–orbit coupling a gap in r²SCAN+rVV10 is usually too narrow, so it needn't be nearer the real one than the gap without.", "r²SCAN+rVV10 can choose the wrong magnetic order, or give one to a crystal that really has none."], "caution": "Some of these results are doubtful; see the notes after them.", "structure": {"cell": {"a": 7.495, "b": 12.983, "c": 7.69, "beta": 108.99}, "sites": [["K", "2a", 0, 0, 0], ["K", "4g", 0, 0.333, 0], ["Ac", "4h", 0, 0.1666, 0.5], ["Np", "2d", 0, 0.5, 0.5], ["S", "4i", 0.2512, 0, 0.7138], ["S", "8j", 0.2318, 0.3398, 0.7149]], "relaxed_in": "r²SCAN+rVV10", "starting_structure": "a calculated one from the Alexandria database"}, "values": {"electron_mass_mₑ": 0.64, "electron_masses_by_direction_mₑ": {"along b": 0.59, "at 7° from the normal to the bc plane": 0.63, "at 7° from c": 0.73}, "electron_density_of_states_mass_mₑ": 1.2, "effective_density_of_conduction_states_at_300_K_per_cm3": 3.1e+19, "distance_to_the_next_conduction_band_of_its_spin_eV": 0.01, "hole_mass_mₑ": 32, "hole_masses_by_direction_mₑ": {"at 3° from a": 18, "along b": 31, "at 3° from the normal to the ab plane": "over 50"}, "hole_density_of_states_mass_mₑ": 13, "effective_density_of_valence_states_at_300_K_per_cm3": 1.2e+21, "distance_to_the_next_valence_band_of_its_spin_eV": 0.0}, "ground_state": {"method": "r²SCAN+rVV10", "program": "dft", "energy_above_hull_meV_per_atom": 6, "magnetic_order": "antiferromagnetic"}, "notes_on_the_results": {"notes": ["Holes: 17.7 mₑ at 3° from a, 30.6 along b and 210 at 3° from the normal to the ab plane, with a harmonic mean of 32.0. Their density-of-states mass, with all bands and valleys, is 12.9 mₑ. At the edge's own wavevector, the next band of its spin lies 0.03 eV lower. Among the states within 0.1 eV of the edge, that vertical distance falls to zero.", "The magnetic cell is twice as large as the crystal's primitive cell. That folds the bands, so the next band can be the same one, brought from another wavevector.", "The remaining notes are on the crystal's structure and ground state.", "The spins lie 7.5 Å or more apart and hardly couple, so they would be paramagnetic at all but the lowest temperatures."], "on_the_method": {"known_error": "We have no test on magnets or on bands as narrow as its holes', whose masses depend strongly on the functional, and whose real carriers often hop as small polarons."}}, "run_times": {"this_property": ["r²SCAN+rVV10 single point with band energies, 6 runs (24 atoms, 72 k-points, spin-polarised): from 23 min to 59 min (both of those: bands at 320 k-points) on 16 vCPUs, summing to 4.2 h.", "BoltzTraP2, band interpolation and Boltzmann transport (24 atoms, 18 bands, 623 irreducible k-points): 30 s on 4 vCPUs (AMD EPYC).", "Together these used 67 vCPU-hours."]}}